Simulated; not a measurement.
{"formula": "ScMn2", "space_group": "Cmcm", "property": "relaxed structure and ground state", "method": {"name": "SCAN", "program": "VASP 6.6.1", "in_general": "The crystal is relaxed with density functional theory in VASP, a plane-wave PAW code, using SCAN, a meta-GGA functional, with spin. DFT starts from a learned potential's guess (PET-MAD or PET-OMat) where that lies near the starting structure, and from the starting structure too where the guess goes far. A few collinear magnetic orders are tried wherever a moment survives, and the relaxation keeps the starting symmetry unless such an order lowers it. All this is at 0 K, for perfectly ordered crystals, without zero-point energy, spin–orbit coupling, a Hubbard U or long-range dispersion forces. VASP gives the energies, forces and stresses, and our own optimiser moves the atoms and the cell, with the stress corrected for the finite cutoff."}, "caution": "Some of these results are doubtful; see the notes after them.", "values": {"volume_Å3_per_atom": 16.26, "density_g_per_cm3": 5.27, "formation_energy_eV_per_atom": -0.126, "band_gap_eV": 0.0, "magnetic_order": "ferrimagnetic", "net_spin_moment_μB_per_formula_unit": 0.11, "largest_atomic_spin_moment_μB": 3.21}, "structure": {"cell": {"a": 5.232, "b": 8.864, "c": 8.414}, "sites": [["Sc", "8f", 0, 0.3291, 0.0631], ["Mn", "4a", 0, 0, 0], ["Mn", "4c", 0, 0.8104, 0.25], ["Mn", "8g", 0.2492, 0.5672, 0.25]], "relaxed_in": "SCAN", "starting_structure": "a calculated one from the Materials Project", "before_relaxation": {"space_group": "P6_3/mmc", "cell": {"a": 5.342, "c": 8.235}, "sites": [["Sc", "4f", "1/3", "2/3", 0.0659], ["Mn", "2a", 0, 0, 0], ["Mn", "6h", 0.829, 0.658, 0.25]]}}, "notes_on_the_results": {"notes": ["Relaxed ScMn₂: space group Cmcm, 12 atoms in the primitive cell, 16.26 Å³ per atom, 5.27 g/cm³", "The crystal began in space group P6_3/mmc with 12 atoms in the primitive cell, and lost some of that symmetry.", "Neighbours: Sc has 12 Mn at 2.91 to 3.10 Å and 4 Sc (3 at 3.15 and 1 at 3.21 Å). Mn1 has 6 Mn (4 at 2.55 and 2 at 2.69 Å) and 6 Sc (2 at 2.96 and 4 at 3.07 Å) [icosahedron]. Mn2 has 6 Mn (2 at 2.52, 2 at 2.63 and 2 at 2.69 Å) and 6 Sc (2 at 2.91 and 4 at 3.06 Å) [icosahedron]. Mn3 has 6 Mn at 2.52 to 2.63 Å and 6 Sc (2 at 2.94, 2 at 3.08 and 2 at 3.10 Å) [icosahedron].", "DFT ends in this structure both from the starting structure and from a learned potential's guess.", "Formation energy: −0.126 eV per atom, from hcp Sc (space group P6_3/mmc, ferromagnetic in SCAN, unlike the real metal) and antiferromagnetic δ-Mn (space group Im-3m, not its usual form).", "Magnetism: ferrimagnetic, with a net moment of 0.11 μB per formula unit (μ₀M = 0.026 T). Its opposed Mn moments are equal, as in an antiferromagnet, and it counts as ferrimagnetic only because no symmetry relates their sites. Spins are opposed in all of the Mn2–Mn3 pairs at 2.52 Å and in all of the Mn1–Mn3 pairs at 2.55 Å. The moments within atomic spheres, whose radii are about 0.4 of each atom's shortest bond and so grow with it, are Sc 0.04, Mn1 −3.15, Mn2 −3.21, Mn3 3.20 μB.", "This is the lowest state found from 25 collinear starts. On the structure relaxed from parallel spins, rougher runs with fewer k-points give the states these energies in meV per Mn, by the share of Mn–Mn pairs that are opposed: all at 2.57 Å, 2/3 at 2.58 Å and none at 4.36 Å, −42; this order (2/3 at 2.57 Å, 2/3 at 2.58 Å and 2/3 at 4.36 Å), −34; 2/3 at 2.57 Å, 2/3 at 2.58 Å and 1/3 at 4.36 Å, −18.9; 5/6 at 2.57 Å, 1/3 at 2.58 Å and 1/3 at 4.36 Å, −5.7; all at 2.57 Å, none at 2.58 Å and none at 4.36 Å, 0. With each relaxed and with the full k-points, this state lies 94 meV per Mn below the state that parallel spins led to. The order that is lowest in the list ends 16.9 meV per Mn above this one. Some spins of a parallel start turned over by themselves, so there is no relaxed parallel state to compare with. The list leaves out further states, from +19.3 up.", "By our own fit to the orders' energies, the Mn–Mn pairs at 2.57 Å favour opposed spins, yet this order has 1/3 of them parallel. So a non-collinear order, which this search leaves out, is likely to be lower.", "This order ends lower than in the list, after a relaxation that strains the crystal by up to 3.3% and shifts atoms by up to 0.17 Å.", "Band gap (SCAN): none, so it is a metal. The density of states at the Fermi level, averaged over about 0.1 eV, is 0.79 per eV per atom. Its spin polarisation is 18%, in favour of the majority spin."]}, "run_times": {"this_calculation": ["VASP, SCAN single point, 13 runs (12 atoms, spin-polarised, light settings): from 11 min to 2.6 h (both of those: 48 k-points) on 4 vCPUs, summing to 7.2 h.", "VASP, SCAN single point, 58 runs (spin-polarised): from 8.1 min (12 atoms, 144 k-points, light settings) to 2.8 h (24 atoms, 72 k-points, light settings) on 16 vCPUs, summing to 30 h.", "The learned potential PET-OMat, finite-difference Hessian to precondition DFT's relaxation, 24 runs: from 7 s to 17 s (both of those: 12 atoms) on 4 vCPUs, summing to 5.2 min.", "VASP, SCAN relaxation, 14 runs (12 atoms, spin-polarised): from 28 min (144 k-points, 5 steps) to 3.0 h (144 k-points, 9 steps) on 16 vCPUs, summing to 24 h.", "VASP, SCAN relaxation, 10 runs (spin-polarised): from 59 min (12 atoms, 256 k-points, 5 steps) to 4.6 h (24 atoms, 54 k-points, 11 steps) on 32 vCPUs, summing to 22 h.", "VASP, SCAN single point with band energies (12 atoms, 256 k-points, bands at 123 k-points, spin-polarised): 46 min on 16 vCPUs (AMD EPYC).", "Together these used 1628 vCPU-hours."]}}